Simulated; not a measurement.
{"formula": "Ca2RhZrO6", "space_group": "P2_1/c", "property": "a calculation that gave no result", "of": {"calculation": "magnetocrystalline anisotropy", "settings": {"functional": "r2SCAN", "self-consistent": false}}, "method": {"name": "magnetocrystalline anisotropy, for the crystal as relaxed in r²SCAN", "program": "dft"}, "notes": ["The remaining notes are on the crystal's structure and ground state.", "r²SCAN can choose the wrong magnetic order, or give one to a crystal that really has none."], "caution": "The crystal's structure or ground state is in some doubt; see the notes after the results.", "structure": {"cell": {"a": 5.493, "b": 5.648, "c": 9.513, "beta": 124.97}, "sites": [["Ca", "4e", 0.2333, 0.0525, 0.7493], ["Rh", "2a", 0, 0, 0], ["Zr", "2d", 0.5, 0, 0.5], ["O", "4e", 0.1444, 0.211, 0.4496], ["O", "4e", 0.2415, 0.7037, 0.4475], ["O", "4e", 0.3389, 0.0298, 0.2427]], "relaxed_in": "r²SCAN", "starting_structure": "a calculated one from the Alexandria database"}, "ground_state": {"method": "r²SCAN", "program": "dft", "energy_above_hull_meV_per_atom": 34, "magnetic_order": "ferromagnetic"}, "notes_on_the_results": {"notes": ["The anisotropy is not settled, since r²SCAN loses the gap that the crystal has in its ground state; and since the spins' response to spin–orbit coupling could not be solved in second variation. The finest k-mesh has 160 points, with a smearing of 0.1 eV.", "The remaining notes are on the crystal's structure and ground state.", "Without a U, the gap in r²SCAN of a compound with moments on an open d shell can be several times too narrow.", "The ground state leaves out spin–orbit coupling, which is strong on Rh, and can change or remove the moments, and with them the order and any gap."]}, "run_times": {"this_calculation": ["r²SCAN single point with force-theorem magnetic anisotropy, stopped by an error (20 atoms, 160 k-points, spin-polarised): 93 s on 16 vCPUs (AMD EPYC).", "r²SCAN single point (20 atoms, 160 k-points, spin-polarised): 49 s on 16 vCPUs (AMD EPYC).", "pymatgen, Ewald sums of magnetic dipoles: 2 s on 4 vCPUs (AMD EPYC).", "Together these used 38 vCPU-minutes."]}}